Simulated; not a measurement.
{"formula": "SrNb4O6", "space_group": "P4/mmm", "property": "optical response and colour of a metal", "method": {"name": "r²SCAN", "program": "dft", "known_error": "In our tests on 21 metals, its reflectance near 633 nm missed the measured one by 4 percentage points in the median, but by 19 to 28 in copper, TiN and AuAl₂, and in an earlier test by 38 in VN."}, "notes": ["The spectrum is that of independent particles, without local fields or spin–orbit coupling. The free electrons' damping isn't calculated, but taken as 0.1 eV. The transitions between bands are smeared by 0.1 eV, and their lifetimes, which would smooth peaks and dips, are left out.", "A reflectance is a flat surface's at normal incidence, and the colour is that of its mirror reflection in daylight. They and ε are means over polarisations. The film is free-standing and has that mean ε, and the sunlight is AM1.5G. The sphere is far smaller than the wavelength, and a value for a range is a mean over photon energy. The dip is the lowest clear local minimum from 390 to 750 nm, and its place is only rough.", "Correlation, which makes the electrons of a narrow d band heavier, is left out, so the real plasma energies are probably lower.", "The lowest plasmon is taken as the first energy at which ε₁ rises through zero with an ε₂ under 2, or under 5 if that zero is sharp. The strongest peak of energy loss can lie far higher. Over 8 eV ε₁ often grazes zero, so the plasmon can be many eV wide, and another zero could have counted. Its energy hasn't been tested against measurement."], "caution": "The crystal's structure or ground state is in some doubt; see the notes after the results.", "values": {"unscreened_plasma_energy_of_free_electrons_eV": 3.06, "least_unscreened_plasma_energy_over_polarisations_eV": 0.62, "polarisation_of_plasmon_and_onset": "across c", "lowest_plasmon_eV": 13.32, "interband_onset_eV": null, "reflectance_percent": {"450 nm": 32, "550 nm": 41, "633 nm": 43, "650 nm": 42}, "permittivity_at_633_nm": {"ε1": 2.0, "ε2": 13}, "dip_in_reflectance": {"wavelength_nm": 740, "reflectance_percent": 40}, "interband_ε2": {"0.5 eV": 13, "0.75 eV": 19, "1 eV": 17, "1.25 eV": 19, "1.5 eV": 13, "2 eV": 13, "3 eV": 6.9, "5 eV": 5.3}, "colour_CIELAB": {"L*": 71, "a*": -3, "b*": 11, "C*": 12}, "sunlight_absorbed_by_an_opaque_piece_percent": 55, "daylight_through_a_10_nm_film_percent": 40, "width_of_hyperbolic_range_eV": 0.1, "absorption_of_a_small_sphere_in_water_um2_per_um3": {"400 to 700 nm": 22, "700 to 1350 nm": 8.5}, "mean_interband_ε2_from_800_to_2500_nm": 16}, "structure": {"cell": {"a": 4.173, "c": 16.227}, "sites": [["Sr", "2g", 0, 0, 0.1247], ["Nb", "1c", 0.5, 0.5, 0], ["Nb", "1d", 0.5, 0.5, 0.5], ["Nb", "2h", 0.5, 0.5, 0.2486], ["Nb", "4i", 0, 0.5, 0.3685], ["O", "2e", 0, 0.5, 0.5], ["O", "2f", 0, 0.5, 0], ["O", "2g", 0, 0, 0.3738], ["O", "2h", 0.5, 0.5, 0.1191], ["O", "4i", 0, 0.5, 0.2379]], "relaxed_in": "r²SCAN", "starting_structure": "a calculated one from the Materials Project"}, "ground_state": {"method": "r²SCAN", "program": "dft", "energy_above_hull_meV_per_atom": 12, "magnetic_order": "none"}, "notes_on_the_results": {"notes": ["The free electrons' plasma energy is 3.06 eV (3.7 across c and 0.6 along c). The plasmon is given for light polarised across c, where the crystal conducts best. That polarisation's ε₁ first rises through zero at 1.08 eV, but with an ε₂ of 11 that is too damped to count as a plasmon. The lowest zero that is sharp, or has little loss, is the plasmon at 13.32 eV.", "Up to 8 eV, the mean ε₂ of the transitions between bands has local peaks of 20 at 0.9 eV, 21 at 1.3 eV and 6.5 at 5.4 eV. For light polarised across c, the ε₂ of the transitions between bands is already over 1 at 0.3 eV, the lowest energy that is looked at, so no onset is given. A clear window, in which it stays under 1 just above the plasmon, is looked for only where the plasmon lies under 5 eV.", "At 633 nm, by axis, ε is 0.93 + 16i across c and 4.2 + 7.6i along c. Depending on the polarisation, it reflects 49% across c and 31% along c, a contrast of 17 points by the unrounded values.", "Between 0.5 and 5 eV, a small sphere of it in water absorbs with its most prominent peak at 3.76 eV, where its cross-section for each volume is 43 μm² per μm³ and ε is 0.51 + 4.1i for the polarisation that absorbs most. The sphere's plasmon needs ε₁ near −3.5 and a small ε₂.", "From 0.50 eV to 0.60 eV the crystal is hyperbolic: ε₁ is negative for one polarisation and positive for another, and in both larger in size than ε₂. The loss matters least at 0.57 eV, where ε is −22 + 15i across c and 20 + 14i along c. Its lower end is set by the positive ε₁, where ε is 18 + 19i along c. Its upper end is set by the negative ε₁, where ε is −14 + 15i across c.", "The remaining notes are on the crystal's structure and ground state.", "Another structure of this formula, in space group P4/mmm too but with its atoms arranged differently, lies 7 meV per atom below the crystal."]}, "run_times": {"this_property": ["r²SCAN single point with independent-particle optics (22 atoms, 256 k-points, 139 empty bands): 38 min on 16 vCPUs (Intel Xeon)."]}}